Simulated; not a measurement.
{"formula": "Sr2InAlSe5", "space_group": "Cmc2_1", "property": "orbital make-up of the electronic states", "method": {"name": "r²SCAN+rVV10, with Löwdin's projections of the states", "program": "our DFT code", "known_error": "In our tests on 61 crystals, our DFT code and VASP agreed within 0.05 eV on a centre and 1 point on a share nine times in ten, but another choice of orbitals often changes a share by 10 to 60% of itself, and typically moves a centre by 0.1 eV, or by 0.3 for an early metal's d and 0.7 for a metal's p."}, "notes": ["Our DFT code projects the states on free atoms' orbitals, made orthogonal by Löwdin's method, and our own script averages over energy, so counts and shares are approximate.", "A shell's centre is the mean energy of the middle 80% of its filled states, over all its element's atoms, and its marks are the means around their 10% and 90% points. Its count includes its share of the bonds, so a formally empty shell has one too.", "Energies are from the valence-band top, and states are counted down to −17 eV. A shell may have gaps between its marks, so its centre is a mean and needn't be a level. Weight in a distant band can pull a mark far out, and the centre too.", "The shares of the highest filled and the lowest empty state are means over any states that are degenerate with them. Those within 0.3 eV can differ, since a flatter band nearby can outweigh that state.", "The rest of the states lies in shells that aren't named, such as most elements' outer s, or in no orbital, as between the atoms. Most metals' empty p shells aren't projected on, so their neighbours' counts and shares take in part of that weight.", "The empty d shell of Sr is projected on for the shares, and not for the counts.", "The d shell of Sr is wide enough to take in part of the neighbours' states, so its weight in the filled states can be too high.", "These states are calculated without spin–orbit coupling, which would split In 5p and Se 4p.", "The remaining notes are on the crystal's structure and ground state.", "The gap in r²SCAN+rVV10 is typically 20 to 30% too narrow, by our tests."], "values": {"filled_shells": {"In 5s": {"electrons_per_atom": 1.0, "centre_eV": -5.49, "lower_mark_eV": -11.4, "upper_mark_eV": -3.6}, "In 5p": {"electrons_per_atom": 1.6, "centre_eV": null, "lower_mark_eV": null, "upper_mark_eV": -1.4}, "Al 3p": {"electrons_per_atom": 1.7, "centre_eV": null, "lower_mark_eV": null, "upper_mark_eV": -1.6}, "Se 4p": {"electrons_per_atom": 4.9, "centre_eV": -1.71, "lower_mark_eV": -4.1, "upper_mark_eV": -0.4}}, "shares_within_0.3_eV_of_the_valence_band_top_percent": {"Se 4p": 92, "Sr 4d": 4, "Al 3p": 1, "In 5p": 1, "the rest": 2}, "shares_within_0.3_eV_of_the_conduction_band_bottom_percent": {"In 5s": 40, "Se 4p": 30, "Sr 4d": 12, "In 5p": 4, "Al 3p": 2, "the rest": 12}, "shares_of_the_highest_filled_state_percent": {"Se 4p": 94, "Sr 4d": 2, "In 5p": 1, "Al 3p": 1, "the rest": 3}, "shares_of_the_lowest_empty_state_percent": {"In 5s": 37, "Se 4p": 22, "Sr 4d": 12, "In 5p": 3, "Al 3p": 1, "the rest": 25}}, "structure": {"cell": {"a": 4.02, "b": 18.739, "c": 12.497}, "sites": [["Sr", "4a", 0, 0.1129, 0], ["Sr", "4a", 0, 0.121, 0.3714], ["In", "4a", 0, 0.2202, 0.6518], ["Al", "4a", 0, 0.437, 0.2374], ["Se", "4a", 0, 0.0467, 0.6304], ["Se", "4a", 0, 0.2837, 1.005], ["Se", "4a", 0, 0.3147, 0.3003], ["Se", "4a", 0, 0.3581, 0.6825], ["Se", "4a", 0, 0.4971, 0.4015]], "relaxed_in": "r²SCAN+rVV10", "starting_structure": "a calculated one from the Alexandria database"}, "ground_state": {"method": "r²SCAN+rVV10", "program": "our DFT code", "energy_above_hull_meV_per_atom": 21, "magnetic_order": "none"}, "notes_on_the_results": {"notes": ["Part of In 5p lies far down, among the s bands, which pull its lower mark down to −12.4 eV, and can pull its centre too, which comes out at −5.25 eV, so neither is given as a value.", "Part of Al 3p lies far down, among the s bands, which pull its lower mark down to −12.4 eV, and can pull its centre too, which comes out at −5.72 eV, so neither is given as a value."]}, "run_times": {"this_property": ["Our DFT code, r²SCAN+rVV10 single point with density of states, 2 runs (18 atoms, 147 k-points, 980-point k-mesh for the density of states): 3.0 to 3.3 min each on 16 vCPUs (AMD EPYC).", "Of these, the runs added for the analysis of the shells (methods run: r²SCAN+rVV10) used 48 vCPU-minutes.", "Of these, the runs added for the analysis of the band edges (methods run: r²SCAN+rVV10) used 52 vCPU-minutes.", "A calculation may also rest on runs that weren't added for it."]}}